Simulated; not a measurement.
{"formula": "CeNH", "space_group": "F-43m", "property": "refractive index and optical absorption", "method": {"name": "r²SCAN by independent particles, moved to HSE06's gap, without excitons, local fields, phonons or spin–orbit coupling", "program": "dft", "known_error": "In our tests on 54 crystals with direct gaps over 1.2 eV, it missed the refractive index measured below the gap by 3% on average, while Abbe numbers were about a quarter too high, and absorption near the edge was often only half the measured."}, "notes": ["r²SCAN misplaces the f levels of Ce, so the transitions from or to them are unreliable.", "The onsets share the error of HSE06's gap. In our three tests on gaps that end in an empty f level, HSE06 without spin–orbit coupling lay 0 to 1.1 eV above the measured optical gap.", "Coordinates of k are in the reciprocal axes of the conventional cell.", "The remaining notes are on the crystal's structure and ground state.", "The gap in r²SCAN is typically 20 to 30% too narrow, by our tests."], "caution": "Some of these results are doubtful; see the notes after them.", "values": {"refractive_index_at_long_wavelengths": 2.97, "electronic_permittivity": 8.82, "refractive_index_at_589_nm": 3.47, "abbe_number": null, "onset_of_direct_absorption_at_1_per_μm_eV": 2.7, "onset_above_band_gap_eV": 0.12, "onset_of_direct_absorption_at_10_per_μm_eV": 2.73, "direct_absorption_at_589_nm_per_μm": 0, "efficiency_of_an_ideal_solar_cell_0.5_μm_thick_by_direct_absorption_percent": 8.3}, "structure": {"cell": {"a": 5.422}, "sites": [["Ce", "4a", 0, 0, 0], ["N", "4c", 0.25, 0.25, 0.25], ["H", "4d", 0.75, 0.75, 0.75]], "relaxed_in": "r²SCAN", "starting_structure": "a calculated one from the Alexandria database"}, "ground_state": {"method": "r²SCAN", "program": "dft", "energy_above_hull_meV_per_atom": 0, "magnetic_order": "none"}, "notes_on_the_results": {"notes": ["Every transition is moved up by 0.89 eV, which makes the least direct gap 2.70 eV, as in HSE06. The band gap in HSE06 is 2.59 eV, and without phonons nothing is absorbed between the two.", "The transition across r²SCAN's least direct gap, at a point near k = (1, 0.38, 0), is weak: its Kane energy 2|p|²/m is 0.17 eV, as a mean over polarisations. The first transition at that point whose mean Kane energy is 1 eV or more lies 2.84 eV higher. But absorption is strong just above that gap, so the transition across the least direct gap doesn't describe the edge.", "Up to 10 eV, the mean ε₂, smoothed by 0.1 eV, has 5 peaks, of which the lowest in energy and the most prominent are 24 at 3.1 eV, 8.7 at 4.2 eV, 8.3 at 5.9 eV and 7.4 at 7.1 eV.", "The index rises by 0.7784 from 656 to 486 nm, for an Abbe number of 3.2, which doesn't count, since the crystal absorbs at or near those wavelengths.", "Sunlight (AM1.5G) offers 5.2 mA/cm² above the band gap of 2.59 eV, of which a film 500 nm thick on a mirror, with no reflection at its front, absorbs 4.0 by direct transitions. With only the radiative loss of a perfect absorber with that gap, a film's efficiency would be 8.3%.", "Spin–orbit coupling, which is left out, narrows the least direct gap by 0.10 eV, and may move the onsets by as much."]}, "run_times": {"this_property": ["HSE06 single point with band energies (3 atoms, 6×6×6 k-mesh, bands at 6 k-points): 19 s on 16 vCPUs (AMD EPYC).", "r²SCAN single point with independent-particle optics (3 atoms, 432 k-points, 31 bands, k·p interpolation between the k-points): 10 s on 4 vCPUs (AMD EPYC).", "r²SCAN single point with independent-particle optics (3 atoms, 432 k-points, 1 k-point for the optics, 18 empty bands): 5 s on 4 vCPUs (Intel Xeon).", "Together these used 6.1 vCPU-minutes."]}}